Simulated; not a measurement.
{"formula": "YMg2Cu9", "space_group": "P6_3/mmc", "property": "Bader charges", "method": {"name": "r²SCAN, with Bader's analysis of the density", "program": "our DFT code", "known_error": "In our tests on over 100 crystals, our DFT code's and VASP's mean charges of an element differed by 0.01 e in the median, and by about 0.3 e at most, in perchlorates, where our DFT code's match a calculation with all the electrons."}, "notes": ["Sites are numbered by element in the order of the structure's list, and are given only where an element's atoms differ by 0.05 e or more.", "A Bader charge is not an oxidation state: in a salt it's usually smaller, and in an alloy it also counts how the atoms share the space.", "Our own script averages the atoms' charges, and gives any maximum of the density on a bond between two like atoms of a non-metal or metalloid to those atoms.", "Electrons between the atoms, as in an electride, count as an atom's unless the density has a maximum there."], "values": {"mean_charges_e": {"Y": 1.71, "Mg": 1.55, "Cu": -0.54}, "charges_of_unlike_sites_e": {"Cu1": -0.74, "Cu2": -0.37, "Cu3": -0.38, "Cu4": -0.56}, "mean_basin_volumes_Å3": {"Y": 15.0, "Mg": 6.3, "Cu": 15.9}}, "structure": {"cell": {"a": 4.965, "c": 16.014}, "sites": [["Y", "2c", "1/3", "2/3", 0.25], ["Mg", "4f", "1/3", "2/3", 0.0324], ["Cu", "2a", 0, 0, 0], ["Cu", "2b", 0, 0, 0.25], ["Cu", "2d", "1/3", "2/3", 0.75], ["Cu", "12k", 0.1678, 0.3356, 0.6234]], "relaxed_in": "r²SCAN", "starting_structure": "a calculated one from the Materials Project"}, "ground_state": {"method": "r²SCAN", "program": "our DFT code", "energy_above_hull_meV_per_atom": 0, "magnetic_order": "none"}, "run_times": {"this_property": ["Our DFT code, r²SCAN single point with Bader charges (24 atoms, 400 k-points): 34 s on 16 vCPUs (AMD EPYC)."]}}